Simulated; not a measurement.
{"formula": "MnPd7Sb2Te2", "space_group": "I4/mmm", "property": "plasma frequency and Fermi velocity", "method": {"name": "r²SCAN", "program": "The DFT code and BoltzTraP2 26.3.1", "known_error": "In our tests on 28 metals, its plasma frequencies missed the measured ones by 13% in the median and were mostly too high, most of all in the magnets Fe and FeSn, at 1.7 and 2.6 times the measured."}, "notes": ["BoltzTraP2 interpolated the bands from 218 irreducible k-points. The sums over the Fermi surface are at 300 K, without spin–orbit coupling. The plasma frequency is Drude's, unscreened. All electrons are taken to have one mean free path λ, which isn't calculated. Correlations that make electrons heavier are left out.", "These are the figures of the magnetic order that is given, and can change much with that order.", "The remaining notes are on the crystal's structure and ground state.", "r²SCAN can give a metal moments that are too large, or that the real one lacks, and can choose the wrong order."], "caution": "The crystal's structure or ground state is in some doubt; see the notes after the results.", "values": {"plasma_frequency_eV": 4.37, "rms_fermi_velocity_1e5_m_per_s": 6.21, "resistivity_times_mean_free_path_1e-16_ohm_m2": 17.3, "lowest_plasma_frequency_eV": 2.7, "highest_plasma_frequency_eV": 5.0, "resistivity_times_mean_free_path_along_best_axis_1e-16_ohm_m2": 13.5, "resistivity_times_mean_free_path_along_worst_axis_1e-16_ohm_m2": 38.4, "spin_polarisation_of_current_percent": -5}, "structure": {"cell": {"a": 3.956, "c": 30.863}, "sites": [["Mn", "2a", 0, 0, 0], ["Pd", "2b", 0, 0, 0.5], ["Pd", "4e", 0, 0, 0.2969], ["Pd", "8g", 0, 0.5, 0.0633], ["Sb", "4e", 0, 0, 0.3815], ["Te", "4e", 0, 0, 0.209]], "relaxed_in": "r²SCAN", "starting_structure": "a calculated one from the Alexandria database"}, "ground_state": {"method": "r²SCAN", "program": "dft", "energy_above_hull_meV_per_atom": 93, "magnetic_order": "ferromagnetic", "kind_of_order_is_decided_in_this_method": false}, "notes_on_the_results": {"notes": ["The plasma frequency is 5.00 eV in the ab plane and 2.70 along c, with a root mean square of 4.37.", "The resistivity times λ is 13.5 × 10⁻¹⁶ Ω m² in the ab plane and 38.4 along c, with a harmonic mean of 17.3.", "The mean plasma frequency is 3.01 eV for the majority spin and 3.17 eV for the minority spin, which add in squares. In these sums the two spins have 0.22 and 0.16 states per eV and atom, with root-mean-square velocities of 5.62 and 6.93 × 10⁵ m/s. With one relaxation time, the current's spin polarisation is 5%, in favour of the minority spin.", "The remaining notes are on the crystal's structure and ground state.", "The magnetic order is undecided, since the lowest states are too close to rank with confidence."]}, "run_times": {"this_property": ["r²SCAN single point with band energies, 5 runs (12 atoms, 400 k-points, spin-polarised): from 28 s (bands at 218 k-points) to 2.0 min (bands at 320 k-points) on 16 vCPUs, summing to 5.5 min.", "BoltzTraP2, band interpolation and Boltzmann transport, 3 runs (12 atoms): from 7 s (16 bands, 40 irreducible k-points) to 9 s (18 bands, 218 irreducible k-points) on 4 vCPUs (AMD EPYC), summing to 25 s.", "Together these used 89 vCPU-minutes."]}}